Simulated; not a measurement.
{"material": "amorphous Al₀.₉Ti₀.₁O₁.₅₅ on GaN", "family": "amorphous insulators on GaN and silicon carbide", "design": {"channel": "GaN", "host": "Al", "guest": "Ti", "share": 0.1, "nitrogen": 0}, "what": "one periodic stack of amorphous Al₀.₉Ti₀.₁O₁.₅₅ and GaN(0001), with two interfaces", "formula": "Al44Ga120Ti5H18N120O85", "method": "Quenched from the melt with the learned potential PET-MAD, and partly relaxed in r²SCAN with the channel's inner planes held. The barriers use this stack's line-up, HSE06 edges for the channel, and dielectric-dependent PBE0 edges for the vibrating glass. The channel is two mirrored halves, whose backs are capped with hydrogen and face each other across a gap.", "check_against_measurements": {"summary": "Barriers for holes were compared with 18 photoemission values from three groups, mostly of simple oxides on GaN. A change of insulator within one group's values was 0.63 eV off, against 1.03 eV for predicting no change, but among the metal oxides alone it was hardly better than predicting no change. Barriers for electrons failed the same check (1.6 eV off, no better than no change), and oxynitrides, the interface's own dipole and the other properties are unchecked.", "properties": {"barrier for holes": {"bar": "missed, with an error in a change of 0.63 eV, where 0.5 was allowed and predicting no change gives 1.03", "least_change_taken_as_resolved": "0.65 eV"}}, "failed": {"barrier for electrons": "an error in a change of 1.63 eV, against a bar of 0.50 and 1.60 for predicting no change"}}, "known_limit": "Against 12 measured cases on GaN and SiC, ten of this method's conduction edges were within about 0.8 eV, as often high as low. MgO's was about 3 eV too low, and that of an oxide of Al and Ti 1.5 eV too high. So a change in the barrier for electrons between insulators was no better than predicting none.", "caveats": ["By our own rule, a cell is partly crystallised if its cations' strongest Bragg peak is over half a perfect crystal's. Glassy ones have 0.15 to 0.4 of it, and some lie between.", "The hybrid's gaps of these glasses can miss those of real films by about 2 eV either way. Silica's is 9.9 eV against a measured 8.9 (Afanas'ev and Stesmans, 2000), and MgO's barriers on GaN are 2.3 eV for holes and 0.1 for electrons, against a measured 1.2 and 2.8 (Supardan and colleagues, 2019)."], "why_null": "On GaN, this method put the conduction edge about 3 eV too low for MgO, and 1.5 eV too high for an oxide of Al and Ti, so it gives no barrier for electrons for insulators like those.", "against_photoemission": "This very pair wasn't compared. In the check's Al₂O₃ on GaN, the insulator's conduction edge over the channel's valence edge is 0.13 eV above the median of 3 series of measurements (whose values span 0.8 eV), and the barrier for holes is within 0.1 eV of the median of 2 series of measurements (whose values span 0.8 eV). This design may miss by another amount.", "quench_ps": 13.8, "partly_crystallised": false, "strongest_bragg_peak_of_the_cations": 0.329, "barriers_ev": {"electrons": null, "holes": 1.302}, "r2scan_gap_at_one_k_point_ev": 2.31, "largest_force_left_ev_angstrom": 0.067, "structure_from_learned_potential": {"lattice_angstrom": [[9.567, 5.524, 0.0], [-9.567, 5.524, 0.0], [0.0, 0.0, 44.997]], "sites_fractional": [["Ga", 0.009, 0.508, 0.623], ["Ga", 0.1719, 0.8319, 0.6252], ["Ga", 0.0067, 0.0022, 0.6269], ["Ga", 0.168, 0.3328, 0.6204], ["Ga", 0.335, 0.6641, 0.6227], ["Ga", 0.3372, 0.1683, 0.6231], ["Ga", 0.4986, 0.5014, 0.6205], ["Ga", 0.6768, 0.8319, 0.6227], ["Ga", 0.5029, 0.0008, 0.6207], ["Ga", 0.6611, 0.3394, 0.6267], ["Ga", 0.8382, 0.6676, 0.6235], ["Ga", 0.843, 0.1696, 0.6238], ["N", 0.1732, 0.6712, 0.6083], ["N", 0.3369, 0.9981, 0.6086], ["N", 0.1686, 0.1651, 0.609], ["N", 0.3335, 0.5008, 0.6068], ["N", 0.507, 0.8346, 0.6109], ["N", 0.5011, 0.3346, 0.6085], ["N", 0.6705, 0.6652, 0.6084], ["N", 0.8407, 0.0018, 0.609], ["N", 0.6704, 0.172, 0.613], ["N", 0.8338, 0.4972, 0.6102], ["N", 0.0057, 0.8349, 0.6103], ["N", 0.0012, 0.3379, 0.6087], ["Ga", 0.1673, 0.6677, 0.5656], ["Ga", 0.3325, 0.9991, 0.5655], ["Ga", 0.1662, 0.1652, 0.5659], ["Ga", 0.3331, 0.5001, 0.5646], ["Ga", 0.5008, 0.8328, 0.5659], ["Ga", 0.5003, 0.333, 0.5656], ["Ga", 0.6677, 0.6665, 0.5653], ["Ga", 0.8355, 0.0004, 0.5661], ["Ga", 0.6681, 0.1688, 0.5666], ["Ga", 0.8331, 0.4995, 0.5665], ["Ga", 0.0011, 0.8342, 0.5668], ["Ga", 0.0, 0.3344, 0.5655], ["N", 0.0, 0.5, 0.5516], ["N", 0.1667, 0.8333, 0.5516], ["N", 0.0, 0.0, 0.5516], ["N", 0.1667, 0.3333, 0.5516], ["N", 0.3333, 0.6667, 0.5516], ["N", 0.3333, 0.1667, 0.5516], ["N", 0.5, 0.5, 0.5516], ["N", 0.6667, 0.8333, 0.5516], ["N", 0.5, 0.0, 0.5516], ["N", 0.6667, 0.3333, 0.5516], ["N", 0.8333, 0.6667, 0.5516], ["N", 0.8333, 0.1667, 0.5516], ["Ga", 0.0, 0.5, 0.5081], ["Ga", 0.1667, 0.8333, 0.5081], ["Ga", 0.0, 0.0, 0.5081], ["Ga", 0.1667, 0.3333, 0.5081], ["Ga", 0.3333, 0.6667, 0.5081], ["Ga", 0.3333, 0.1667, 0.5081], ["Ga", 0.5, 0.5, 0.5081], ["Ga", 0.6667, 0.8333, 0.5081], ["Ga", 0.5, 0.0, 0.5081], ["Ga", 0.6667, 0.3333, 0.5081], ["Ga", 0.8333, 0.6667, 0.5081], ["Ga", 0.8333, 0.1667, 0.5081], ["N", 0.1667, 0.6667, 0.4939], ["N", 0.3333, 1.0, 0.4939], ["N", 0.1667, 0.1667, 0.4939], ["N", 0.3333, 0.5, 0.4939], ["N", 0.5, 0.8333, 0.4939], ["N", 0.5, 0.3333, 0.4939], ["N", 0.6667, 0.6667, 0.4939], ["N", 0.8333, 1.0, 0.4939], ["N", 0.6667, 0.1667, 0.4939], ["N", 0.8333, 0.5, 0.4939], ["N", 0.0, 0.8333, 0.4939], ["N", 1.0, 0.3333, 0.4939], ["Ga", 0.1667, 0.6667, 0.4504], ["Ga", 0.3333, 1.0, 0.4504], ["Ga", 0.1667, 0.1667, 0.4504], ["Ga", 0.3333, 0.5, 0.4504], ["Ga", 0.5, 0.8333, 0.4504], ["Ga", 0.5, 0.3333, 0.4504], ["Ga", 0.6667, 0.6667, 0.4504], ["Ga", 0.8333, 1.0, 0.4504], ["Ga", 0.6667, 0.1667, 0.4504], ["Ga", 0.8333, 0.5, 0.4504], ["Ga", 0.0, 0.8333, 0.4504], ["Ga", 1.0, 0.3333, 0.4504], ["N", 0.0, 0.5, 0.4362], ["N", 0.1667, 0.8333, 0.4362], ["N", 0.0, 0.0, 0.4362], ["N", 0.1667, 0.3333, 0.4362], ["N", 0.3333, 0.6667, 0.4362], ["N", 0.3333, 0.1667, 0.4362], ["N", 0.5, 0.5, 0.4362], ["N", 0.6667, 0.8333, 0.4362], ["N", 0.5, 0.0, 0.4362], ["N", 0.6667, 0.3333, 0.4362], ["N", 0.8333, 0.6667, 0.4362], ["N", 0.8333, 0.1667, 0.4362], ["Ga", 0.0, 0.5, 0.3927], ["Ga", 0.1667, 0.8333, 0.3927], ["Ga", 0.0, 0.0, 0.3927], ["Ga", 0.1667, 0.3333, 0.3927], ["Ga", 0.3333, 0.6667, 0.3927], ["Ga", 0.3333, 0.1667, 0.3927], ["Ga", 0.5, 0.5, 0.3927], ["Ga", 0.6667, 0.8333, 0.3927], ["Ga", 0.5, 0.0, 0.3927], ["Ga", 0.6667, 0.3333, 0.3927], ["Ga", 0.8333, 0.6667, 0.3927], ["Ga", 0.8333, 0.1667, 0.3927], ["N", 0.1667, 0.6667, 0.3784], ["N", 0.3333, 1.0, 0.3784], ["N", 0.1667, 0.1667, 0.3784], ["N", 0.3333, 0.5, 0.3784], ["N", 0.5, 0.8333, 0.3784], ["N", 0.5, 0.3333, 0.3784], ["N", 0.6667, 0.6667, 0.3784], ["N", 0.8333, 1.0, 0.3784], ["N", 0.6667, 0.1667, 0.3784], ["N", 0.8333, 0.5, 0.3784], ["N", 0.0, 0.8333, 0.3784], ["N", 1.0, 0.3333, 0.3784], ["H", 0.3333, 1.0, 0.3558], ["H", 0.1667, 0.1667, 0.3558], ["H", 0.3333, 0.5, 0.3558], ["H", 0.5, 0.8333, 0.3558], ["H", 0.6667, 0.6667, 0.3558], ["H", 0.6667, 0.1667, 0.3558], ["H", 0.8333, 0.5, 0.3558], ["H", 0.0, 0.8333, 0.3558], ["H", 1.0, 0.3333, 0.3558], ["Ga", 0.9972, 0.5093, 0.0004], ["Ga", 0.1681, 0.8304, 0.001], ["Ga", 0.002, 0.9981, 0.9997], ["Ga", 0.1616, 0.3307, 0.001], ["Ga", 0.3331, 0.6636, 0.0038], ["Ga", 0.331, 0.1632, 0.9991], ["Ga", 0.4944, 0.4974, 0.999], ["Ga", 0.6728, 0.8316, 0.0005], ["Ga", 0.5002, 0.9954, 0.0025], ["Ga", 0.6576, 0.3364, 0.9981], ["Ga", 0.8305, 0.6587, 0.9969], ["Ga", 0.8333, 0.1685, 0.0018], ["N", 0.1679, 0.6666, 0.016], ["N", 0.335, 0.0001, 0.0152], ["N", 0.165, 0.1655, 0.0138], ["N", 0.3291, 0.4947, 0.015], ["N", 0.504, 0.8291, 0.0158], ["N", 0.4921, 0.3308, 0.014], ["N", 0.6646, 0.6616, 0.0135], ["N", 0.838, 0.0031, 0.015], ["N", 0.6646, 0.1703, 0.0128], ["N", 0.8233, 0.4945, 0.0145], ["N", 0.9969, 0.8269, 0.0131], ["N", 0.9975, 0.339, 0.0135], ["Ga", 0.1665, 0.6669, 0.0586], ["Ga", 0.3334, 0.0004, 0.058], ["Ga", 0.1667, 0.1662, 0.0575], ["Ga", 0.3335, 0.499, 0.0582], ["Ga", 0.5012, 0.8328, 0.0586], ["Ga", 0.499, 0.333, 0.0573], ["Ga", 0.6666, 0.6656, 0.0571], ["Ga", 0.8342, 0.0001, 0.058], ["Ga", 0.6664, 0.1683, 0.0574], ["Ga", 0.8313, 0.4996, 0.0575], ["Ga", 0.9988, 0.8315, 0.057], ["Ga", 0.0, 0.3349, 0.0577], ["N", 0.0, 0.5, 0.0719], ["N", 0.1667, 0.8333, 0.0719], ["N", 0.0, 0.0, 0.0719], ["N", 0.1667, 0.3333, 0.0719], ["N", 0.3333, 0.6667, 0.0719], ["N", 0.3333, 0.1667, 0.0719], ["N", 0.5, 0.5, 0.0719], ["N", 0.6667, 0.8333, 0.0719], ["N", 0.5, 0.0, 0.0719], ["N", 0.6667, 0.3333, 0.0719], ["N", 0.8333, 0.6667, 0.0719], ["N", 0.8333, 0.1667, 0.0719], ["Ga", 0.0, 0.5, 0.1154], ["Ga", 0.1667, 0.8333, 0.1154], ["Ga", 0.0, 0.0, 0.1154], ["Ga", 0.1667, 0.3333, 0.1154], ["Ga", 0.3333, 0.6667, 0.1154], ["Ga", 0.3333, 0.1667, 0.1154], ["Ga", 0.5, 0.5, 0.1154], ["Ga", 0.6667, 0.8333, 0.1154], ["Ga", 0.5, 0.0, 0.1154], ["Ga", 0.6667, 0.3333, 0.1154], ["Ga", 0.8333, 0.6667, 0.1154], ["Ga", 0.8333, 0.1667, 0.1154], ["N", 0.1667, 0.6667, 0.1297], ["N", 0.3333, 1.0, 0.1297], ["N", 0.1667, 0.1667, 0.1297], ["N", 0.3333, 0.5, 0.1297], ["N", 0.5, 0.8333, 0.1297], ["N", 0.5, 0.3333, 0.1297], ["N", 0.6667, 0.6667, 0.1297], ["N", 0.8333, 1.0, 0.1297], ["N", 0.6667, 0.1667, 0.1297], ["N", 0.8333, 0.5, 0.1297], ["N", 0.0, 0.8333, 0.1297], ["N", 1.0, 0.3333, 0.1297], ["Ga", 0.1667, 0.6667, 0.1732], ["Ga", 0.3333, 1.0, 0.1732], ["Ga", 0.1667, 0.1667, 0.1732], ["Ga", 0.3333, 0.5, 0.1732], ["Ga", 0.5, 0.8333, 0.1732], ["Ga", 0.5, 0.3333, 0.1732], ["Ga", 0.6667, 0.6667, 0.1732], ["Ga", 0.8333, 1.0, 0.1732], ["Ga", 0.6667, 0.1667, 0.1732], ["Ga", 0.8333, 0.5, 0.1732], ["Ga", 0.0, 0.8333, 0.1732], ["Ga", 1.0, 0.3333, 0.1732], ["N", 0.0, 0.5, 0.1874], ["N", 0.1667, 0.8333, 0.1874], ["N", 0.0, 0.0, 0.1874], ["N", 0.1667, 0.3333, 0.1874], ["N", 0.3333, 0.6667, 0.1874], ["N", 0.3333, 0.1667, 0.1874], ["N", 0.5, 0.5, 0.1874], ["N", 0.6667, 0.8333, 0.1874], ["N", 0.5, 0.0, 0.1874], ["N", 0.6667, 0.3333, 0.1874], ["N", 0.8333, 0.6667, 0.1874], ["N", 0.8333, 0.1667, 0.1874], ["Ga", 0.0, 0.5, 0.2309], ["Ga", 0.1667, 0.8333, 0.2309], ["Ga", 0.0, 0.0, 0.2309], ["Ga", 0.1667, 0.3333, 0.2309], ["Ga", 0.3333, 0.6667, 0.2309], ["Ga", 0.3333, 0.1667, 0.2309], ["Ga", 0.5, 0.5, 0.2309], ["Ga", 0.6667, 0.8333, 0.2309], ["Ga", 0.5, 0.0, 0.2309], ["Ga", 0.6667, 0.3333, 0.2309], ["Ga", 0.8333, 0.6667, 0.2309], ["Ga", 0.8333, 0.1667, 0.2309], ["N", 0.1667, 0.6667, 0.2451], ["N", 0.3333, 1.0, 0.2451], ["N", 0.1667, 0.1667, 0.2451], ["N", 0.3333, 0.5, 0.2451], ["N", 0.5, 0.8333, 0.2451], ["N", 0.5, 0.3333, 0.2451], ["N", 0.6667, 0.6667, 0.2451], ["N", 0.8333, 1.0, 0.2451], ["N", 0.6667, 0.1667, 0.2451], ["N", 0.8333, 0.5, 0.2451], ["N", 0.0, 0.8333, 0.2451], ["N", 1.0, 0.3333, 0.2451], ["H", 0.3333, 1.0, 0.2678], ["H", 0.1667, 0.1667, 0.2678], ["H", 0.3333, 0.5, 0.2678], ["H", 0.5, 0.8333, 0.2678], ["H", 0.6667, 0.6667, 0.2678], ["H", 0.6667, 0.1667, 0.2678], ["H", 0.8333, 0.5, 0.2678], ["H", 0.0, 0.8333, 0.2678], ["H", 1.0, 0.3333, 0.2678], ["O", 0.6387, 0.3746, 0.8525], ["O", 0.4605, 0.4982, 0.9578], ["O", 0.5986, 0.6539, 0.9067], ["O", 0.7685, 0.2745, 0.8124], ["O", 0.3539, 0.1477, 0.662], ["O", 0.0006, 0.0228, 0.7576], ["O", 0.2734, 0.0572, 0.9071], ["Al", 0.793, 0.7591, 0.6879], ["Al", 0.9211, 0.0569, 0.883], ["O", 0.3144, 0.5225, 0.809], ["Al", 0.3059, 0.4994, 0.9448], ["O", 0.5197, 0.9518, 0.9631], ["Al", 0.4366, 0.584, 0.8859], ["O", 0.9486, 0.6891, 0.7686], ["O", 0.3767, 0.3857, 0.7074], ["O", 0.7289, 0.8426, 0.6623], ["Al", 0.8026, 0.4743, 0.8698], ["O", 0.9126, 0.6283, 0.8508], ["O", 0.4799, 0.3767, 0.8095], ["Al", 0.6352, 0.3346, 0.8128], ["Al", 0.0738, 0.1776, 0.7827], ["Al", 0.9367, 0.3427, 0.832], ["Al", 0.5461, 0.4476, 0.6888], ["Al", 0.4736, 0.3475, 0.8639], ["O", 0.3455, 0.198, 0.7598], ["O", 0.4417, 0.9762, 0.7445], ["O", 0.8443, 0.9077, 0.9072], ["Al", 0.6003, 0.6773, 0.7418], ["O", 0.0251, 0.5101, 0.811], ["O", 0.759, 0.7627, 0.7615], ["O", 0.649, 0.6863, 0.8166], ["O", 0.0211, 0.5518, 0.6635], ["O", 0.0444, 0.9931, 0.667], ["O", 0.2047, 0.8441, 0.6664], ["Al", 0.478, 0.5314, 0.8154], ["Al", 0.4296, 0.1986, 0.9266], ["Al", 0.6873, 0.9978, 0.9472], ["Al", 0.2954, 0.5096, 0.7688], ["Al", 0.8294, 0.2207, 0.7804], ["O", 0.7532, 0.5077, 0.7977], ["O", 0.015, 0.7991, 0.9246], ["O", 0.1083, 0.4172, 0.8527], ["Ti", 0.6779, 0.8734, 0.8221], ["O", 0.0709, 0.2037, 0.7131], ["O", 0.0792, 0.6193, 0.8924], ["Al", 0.9512, 0.6842, 0.7293], ["Al", 0.0423, 0.4256, 0.8887], ["O", 0.9778, 0.2422, 0.8022], ["Al", 0.7789, 0.3432, 0.7284], ["O", 0.4836, 0.3568, 0.9053], ["O", 0.2841, 0.5039, 0.9069], ["O", 0.6032, 0.265, 0.7334], ["O", 0.8686, 0.3392, 0.6964], ["Al", 0.9859, 0.2779, 0.9386], ["Al", 0.6667, 0.8329, 0.8914], ["Al", 0.7778, 0.9529, 0.7519], ["O", 0.6467, 0.9681, 0.9097], ["O", 0.8225, 0.5219, 0.7169], ["O", 0.778, 0.6643, 0.9561], ["O", 0.47, 0.5588, 0.7646], ["Ti", 0.6268, 0.5082, 0.9329], ["O", 0.6232, 0.3805, 0.9589], ["O", 0.1978, 0.0664, 0.7139], ["O", 0.9433, 0.8199, 0.7125], ["Al", 0.0878, 0.7139, 0.8594], ["O", 0.1989, 0.8921, 0.7688], ["Al", 0.0139, 0.0138, 0.7113], ["O", 0.5996, 0.9938, 0.6851], ["O", 0.1501, 0.3467, 0.9594], ["O", 0.3474, 0.7718, 0.7112], ["Al", 0.1971, 0.6714, 0.6869], ["O", 0.1756, 0.4848, 0.7043], ["Al", 0.3125, 0.4806, 0.68], ["O", 0.496, 0.7536, 0.8706], ["O", 0.9801, 0.2164, 0.9025], ["Al", 0.2603, 0.2432, 0.7309], ["Al", 0.5145, 0.9123, 0.7176], ["Al", 0.8723, 0.8401, 0.94], ["O", 0.8343, 0.1597, 0.9596], ["O", 0.8296, 0.9572, 0.7111], ["O", 0.9838, 0.5964, 0.9665], ["O", 0.7795, 0.9781, 0.793], ["O", 0.1527, 0.8962, 0.8529], ["O", 0.109, 0.6975, 0.7199], ["Al", 0.3038, 0.0328, 0.8694], ["Al", 0.7562, 0.0001, 0.681], ["O", 0.2391, 0.7123, 0.8427], ["Al", 0.8486, 0.4961, 0.6789], ["O", 0.7866, 0.5195, 0.9082], ["O", 0.8802, 0.3864, 0.7612], ["O", 0.3603, 0.8408, 0.911], ["O", 0.2271, 0.862, 0.9615], ["Al", 0.9143, 0.5251, 0.7853], ["O", 0.4703, 0.502, 0.6604], ["O", 0.5507, 0.1498, 0.9194], ["O", 0.4473, 0.4891, 0.856], ["O", 0.0468, 0.0745, 0.8596], ["O", 0.3211, 0.6549, 0.962], ["O", 0.0244, 0.9784, 0.959], ["O", 0.3137, 0.6353, 0.6626], ["O", 0.6398, 0.621, 0.7072], ["O", 0.7279, 0.8718, 0.9607], ["Al", 0.1896, 0.5508, 0.8257], ["O", 0.5167, 0.8676, 0.8175], ["O", 0.9466, 0.8466, 0.8089], ["O", 0.7835, 0.1204, 0.7487], ["O", 0.6611, 0.3917, 0.6677], ["O", 0.441, 0.9913, 0.8645], ["O", 0.2481, 0.6411, 0.7672], ["O", 0.2002, 0.3233, 0.762], ["Al", 0.5067, 0.9985, 0.9013], ["Ti", 0.262, 0.7904, 0.7476], ["Al", 0.3561, 0.2004, 0.8011], ["Al", 0.473, 0.1432, 0.7556], ["Al", 0.1687, 0.9642, 0.9397], ["Al", 0.3511, 0.818, 0.9477], ["O", 0.1608, 0.0957, 0.8038], ["O", 0.7611, 0.9494, 0.8595], ["Al", 0.0634, 0.9728, 0.8344], ["Al", 0.7917, 0.6894, 0.7941], ["O", 0.5965, 0.8357, 0.7382], ["O", 0.8838, 0.1525, 0.6629], ["Ti", 0.0283, 0.3146, 0.6913], ["O", 0.1657, 0.3425, 0.6607], ["O", 0.5028, 0.171, 0.7956], ["O", 0.9921, 0.4308, 0.927], ["O", 0.3169, 0.1402, 0.9584], ["Al", 0.4164, 0.8326, 0.8493], ["Al", 0.0535, 0.9072, 0.7757], ["O", 0.8752, 0.3627, 0.8682], ["Al", 0.211, 0.0063, 0.6781], ["O", 0.8376, 0.6549, 0.6645], ["O", 0.3544, 0.1826, 0.8483], ["Ti", 0.9685, 0.6078, 0.9262]]}, "structure_after_r2scan": {"lattice_angstrom": [[9.567, 5.524, 0.0], [-9.567, 5.524, 0.0], [0.0, 0.0, 44.997]], "sites_fractional": [["Ga", 0.008, 0.5089, 0.623], ["Ga", 0.1712, 0.8327, 0.6252], ["Ga", 0.0061, 0.0025, 0.6268], ["Ga", 0.1672, 0.3334, 0.6207], ["Ga", 0.3341, 0.6646, 0.6228], ["Ga", 0.3368, 0.1685, 0.6232], ["Ga", 0.4976, 0.5019, 0.6206], ["Ga", 0.6758, 0.8328, 0.6227], ["Ga", 0.5021, 0.0013, 0.6217], ["Ga", 0.6602, 0.3401, 0.6267], ["Ga", 0.8372, 0.6693, 0.6235], ["Ga", 0.8424, 0.1699, 0.6239], ["N", 0.1724, 0.6717, 0.6083], ["N", 0.3368, 0.9987, 0.6087], ["N", 0.1682, 0.1661, 0.6091], ["N", 0.3325, 0.5011, 0.6068], ["N", 0.5062, 0.8354, 0.6109], ["N", 0.5005, 0.3354, 0.6086], ["N", 0.6695, 0.666, 0.6084], ["N", 0.8402, 0.0025, 0.609], ["N", 0.6698, 0.1724, 0.613], ["N", 0.8332, 0.4987, 0.6103], ["N", 0.0051, 0.8354, 0.6102], ["N", 0.0007, 0.3385, 0.6088], ["Ga", 0.1673, 0.6679, 0.5657], ["Ga", 0.3327, 0.9992, 0.5657], ["Ga", 0.1662, 0.1655, 0.5661], ["Ga", 0.333, 0.5001, 0.5647], ["Ga", 0.5007, 0.8331, 0.5661], ["Ga", 0.5002, 0.3331, 0.5657], ["Ga", 0.6676, 0.6666, 0.5655], ["Ga", 0.8356, 0.0005, 0.5662], ["Ga", 0.6678, 0.1687, 0.5668], ["Ga", 0.833, 0.4997, 0.5667], ["Ga", 0.0011, 0.8343, 0.5668], ["Ga", 0.0, 0.3345, 0.5657], ["N", 0.0, 0.5, 0.5516], ["N", 0.1667, 0.8333, 0.5516], ["N", 0.0, 0.0, 0.5516], ["N", 0.1667, 0.3333, 0.5516], ["N", 0.3333, 0.6667, 0.5516], ["N", 0.3333, 0.1667, 0.5516], ["N", 0.5, 0.5, 0.5516], ["N", 0.6667, 0.8333, 0.5516], ["N", 0.5, 0.0, 0.5516], ["N", 0.6667, 0.3333, 0.5516], ["N", 0.8333, 0.6667, 0.5516], ["N", 0.8333, 0.1667, 0.5516], ["Ga", 0.0, 0.5, 0.5081], ["Ga", 0.1667, 0.8333, 0.5081], ["Ga", 0.0, 0.0, 0.5081], ["Ga", 0.1667, 0.3333, 0.5081], ["Ga", 0.3333, 0.6667, 0.5081], ["Ga", 0.3333, 0.1667, 0.5081], ["Ga", 0.5, 0.5, 0.5081], ["Ga", 0.6667, 0.8333, 0.5081], ["Ga", 0.5, 0.0, 0.5081], ["Ga", 0.6667, 0.3333, 0.5081], ["Ga", 0.8333, 0.6667, 0.5081], ["Ga", 0.8333, 0.1667, 0.5081], ["N", 0.1667, 0.6667, 0.4939], ["N", 0.3333, 1.0, 0.4939], ["N", 0.1667, 0.1667, 0.4939], ["N", 0.3333, 0.5, 0.4939], ["N", 0.5, 0.8333, 0.4939], ["N", 0.5, 0.3333, 0.4939], ["N", 0.6667, 0.6667, 0.4939], ["N", 0.8333, 1.0, 0.4939], ["N", 0.6667, 0.1667, 0.4939], ["N", 0.8333, 0.5, 0.4939], ["N", 0.0, 0.8333, 0.4939], ["N", 1.0, 0.3333, 0.4939], ["Ga", 0.1667, 0.6667, 0.4504], ["Ga", 0.3333, 1.0, 0.4504], ["Ga", 0.1667, 0.1667, 0.4504], ["Ga", 0.3333, 0.5, 0.4504], ["Ga", 0.5, 0.8333, 0.4504], ["Ga", 0.5, 0.3333, 0.4504], ["Ga", 0.6667, 0.6667, 0.4504], ["Ga", 0.8333, 1.0, 0.4504], ["Ga", 0.6667, 0.1667, 0.4504], ["Ga", 0.8333, 0.5, 0.4504], ["Ga", 0.0, 0.8333, 0.4504], ["Ga", 1.0, 0.3333, 0.4504], ["N", 0.0, 0.5, 0.4362], ["N", 0.1667, 0.8333, 0.4362], ["N", 0.0, 0.0, 0.4362], ["N", 0.1667, 0.3333, 0.4362], ["N", 0.3333, 0.6667, 0.4362], ["N", 0.3333, 0.1667, 0.4362], ["N", 0.5, 0.5, 0.4362], ["N", 0.6667, 0.8333, 0.4362], ["N", 0.5, 0.0, 0.4362], ["N", 0.6667, 0.3333, 0.4362], ["N", 0.8333, 0.6667, 0.4362], ["N", 0.8333, 0.1667, 0.4362], ["Ga", 0.0, 0.5, 0.3927], ["Ga", 0.1667, 0.8333, 0.3927], ["Ga", 0.0, 0.0, 0.3927], ["Ga", 0.1667, 0.3333, 0.3927], ["Ga", 0.3333, 0.6667, 0.3927], ["Ga", 0.3333, 0.1667, 0.3927], ["Ga", 0.5, 0.5, 0.3927], ["Ga", 0.6667, 0.8333, 0.3927], ["Ga", 0.5, 0.0, 0.3927], ["Ga", 0.6667, 0.3333, 0.3927], ["Ga", 0.8333, 0.6667, 0.3927], ["Ga", 0.8333, 0.1667, 0.3927], ["N", 0.1667, 0.6667, 0.3784], ["N", 0.3333, 1.0, 0.3784], ["N", 0.1667, 0.1667, 0.3784], ["N", 0.3333, 0.5, 0.3784], ["N", 0.5, 0.8333, 0.3784], ["N", 0.5, 0.3333, 0.3784], ["N", 0.6667, 0.6667, 0.3784], ["N", 0.8333, 1.0, 0.3784], ["N", 0.6667, 0.1667, 0.3784], ["N", 0.8333, 0.5, 0.3784], ["N", 0.0, 0.8333, 0.3784], ["N", 1.0, 0.3333, 0.3784], ["H", 0.3333, 1.0, 0.3558], ["H", 0.1667, 0.1667, 0.3558], ["H", 0.3333, 0.5, 0.3558], ["H", 0.5, 0.8333, 0.3558], ["H", 0.6667, 0.6667, 0.3558], ["H", 0.6667, 0.1667, 0.3558], ["H", 0.8333, 0.5, 0.3558], ["H", 0.0, 0.8333, 0.3558], ["H", 1.0, 0.3333, 0.3558], ["Ga", 0.9965, 0.5098, 0.0003], ["Ga", 0.1672, 0.8307, 0.0009], ["Ga", 0.0012, 0.9981, 0.9996], ["Ga", 0.1612, 0.331, 0.0007], ["Ga", 0.3327, 0.6638, 0.0037], ["Ga", 0.3308, 0.1636, 0.9989], ["Ga", 0.4947, 0.4978, 0.9989], ["Ga", 0.6718, 0.8314, 0.0003], ["Ga", 0.4997, 0.9957, 0.0023], ["Ga", 0.6577, 0.3371, 0.9979], ["Ga", 0.8311, 0.6587, 0.9964], ["Ga", 0.833, 0.1683, 0.0016], ["N", 0.1674, 0.667, 0.0159], ["N", 0.3347, 0.0005, 0.0151], ["N", 0.1646, 0.1658, 0.0137], ["N", 0.3288, 0.4949, 0.0149], ["N", 0.5036, 0.8294, 0.0158], ["N", 0.4921, 0.3311, 0.014], ["N", 0.6648, 0.6619, 0.0134], ["N", 0.8373, 0.0031, 0.0149], ["N", 0.6644, 0.1705, 0.0128], ["N", 0.8231, 0.4948, 0.0146], ["N", 0.9966, 0.8273, 0.0132], ["N", 0.9971, 0.3391, 0.0135], ["Ga", 0.1665, 0.667, 0.0585], ["Ga", 0.3335, 0.0006, 0.0579], ["Ga", 0.1667, 0.1663, 0.0573], ["Ga", 0.3334, 0.4989, 0.0581], ["Ga", 0.5012, 0.8328, 0.0585], ["Ga", 0.4989, 0.333, 0.0572], ["Ga", 0.6667, 0.6656, 0.0569], ["Ga", 0.8342, 0.0001, 0.0579], ["Ga", 0.6663, 0.1684, 0.0573], ["Ga", 0.8311, 0.4997, 0.0575], ["Ga", 0.9986, 0.8315, 0.057], ["Ga", 0.9999, 0.3349, 0.0575], ["N", 0.0, 0.5, 0.0719], ["N", 0.1667, 0.8333, 0.0719], ["N", 0.0, 0.0, 0.0719], ["N", 0.1667, 0.3333, 0.0719], ["N", 0.3333, 0.6667, 0.0719], ["N", 0.3333, 0.1667, 0.0719], ["N", 0.5, 0.5, 0.0719], ["N", 0.6667, 0.8333, 0.0719], ["N", 0.5, 0.0, 0.0719], ["N", 0.6667, 0.3333, 0.0719], ["N", 0.8333, 0.6667, 0.0719], ["N", 0.8333, 0.1667, 0.0719], ["Ga", 0.0, 0.5, 0.1154], ["Ga", 0.1667, 0.8333, 0.1154], ["Ga", 0.0, 0.0, 0.1154], ["Ga", 0.1667, 0.3333, 0.1154], ["Ga", 0.3333, 0.6667, 0.1154], ["Ga", 0.3333, 0.1667, 0.1154], ["Ga", 0.5, 0.5, 0.1154], ["Ga", 0.6667, 0.8333, 0.1154], ["Ga", 0.5, 0.0, 0.1154], ["Ga", 0.6667, 0.3333, 0.1154], ["Ga", 0.8333, 0.6667, 0.1154], ["Ga", 0.8333, 0.1667, 0.1154], ["N", 0.1667, 0.6667, 0.1297], ["N", 0.3333, 1.0, 0.1297], ["N", 0.1667, 0.1667, 0.1297], ["N", 0.3333, 0.5, 0.1297], ["N", 0.5, 0.8333, 0.1297], ["N", 0.5, 0.3333, 0.1297], ["N", 0.6667, 0.6667, 0.1297], ["N", 0.8333, 1.0, 0.1297], ["N", 0.6667, 0.1667, 0.1297], ["N", 0.8333, 0.5, 0.1297], ["N", 0.0, 0.8333, 0.1297], ["N", 1.0, 0.3333, 0.1297], ["Ga", 0.1667, 0.6667, 0.1732], ["Ga", 0.3333, 1.0, 0.1732], ["Ga", 0.1667, 0.1667, 0.1732], ["Ga", 0.3333, 0.5, 0.1732], ["Ga", 0.5, 0.8333, 0.1732], ["Ga", 0.5, 0.3333, 0.1732], ["Ga", 0.6667, 0.6667, 0.1732], ["Ga", 0.8333, 1.0, 0.1732], ["Ga", 0.6667, 0.1667, 0.1732], ["Ga", 0.8333, 0.5, 0.1732], ["Ga", 0.0, 0.8333, 0.1732], ["Ga", 1.0, 0.3333, 0.1732], ["N", 0.0, 0.5, 0.1874], ["N", 0.1667, 0.8333, 0.1874], ["N", 0.0, 0.0, 0.1874], ["N", 0.1667, 0.3333, 0.1874], ["N", 0.3333, 0.6667, 0.1874], ["N", 0.3333, 0.1667, 0.1874], ["N", 0.5, 0.5, 0.1874], ["N", 0.6667, 0.8333, 0.1874], ["N", 0.5, 0.0, 0.1874], ["N", 0.6667, 0.3333, 0.1874], ["N", 0.8333, 0.6667, 0.1874], ["N", 0.8333, 0.1667, 0.1874], ["Ga", 0.0, 0.5, 0.2309], ["Ga", 0.1667, 0.8333, 0.2309], ["Ga", 0.0, 0.0, 0.2309], ["Ga", 0.1667, 0.3333, 0.2309], ["Ga", 0.3333, 0.6667, 0.2309], ["Ga", 0.3333, 0.1667, 0.2309], ["Ga", 0.5, 0.5, 0.2309], ["Ga", 0.6667, 0.8333, 0.2309], ["Ga", 0.5, 0.0, 0.2309], ["Ga", 0.6667, 0.3333, 0.2309], ["Ga", 0.8333, 0.6667, 0.2309], ["Ga", 0.8333, 0.1667, 0.2309], ["N", 0.1667, 0.6667, 0.2451], ["N", 0.3333, 1.0, 0.2451], ["N", 0.1667, 0.1667, 0.2451], ["N", 0.3333, 0.5, 0.2451], ["N", 0.5, 0.8333, 0.2451], ["N", 0.5, 0.3333, 0.2451], ["N", 0.6667, 0.6667, 0.2451], ["N", 0.8333, 1.0, 0.2451], ["N", 0.6667, 0.1667, 0.2451], ["N", 0.8333, 0.5, 0.2451], ["N", 0.0, 0.8333, 0.2451], ["N", 1.0, 0.3333, 0.2451], ["H", 0.3333, 1.0, 0.2678], ["H", 0.1667, 0.1667, 0.2678], ["H", 0.3333, 0.5, 0.2678], ["H", 0.5, 0.8333, 0.2678], ["H", 0.6667, 0.6667, 0.2678], ["H", 0.6667, 0.1667, 0.2678], ["H", 0.8333, 0.5, 0.2678], ["H", 0.0, 0.8333, 0.2678], ["H", 1.0, 0.3333, 0.2678], ["O", 0.6356, 0.3776, 0.8522], ["O", 0.4602, 0.4987, 0.9579], ["O", 0.5999, 0.6559, 0.9065], ["O", 0.7667, 0.2788, 0.8115], ["O", 0.3544, 0.1492, 0.662], ["O", 0.9976, 0.0227, 0.7577], ["O", 0.2698, 0.0571, 0.9069], ["Al", 0.7919, 0.7642, 0.6885], ["Al", 0.9186, 0.0592, 0.8827], ["O", 0.3098, 0.5226, 0.8093], ["Al", 0.3063, 0.5006, 0.9448], ["O", 0.5177, 0.952, 0.9629], ["Al", 0.4375, 0.5856, 0.8858], ["O", 0.9475, 0.6917, 0.7687], ["O", 0.375, 0.3874, 0.7074], ["O", 0.7274, 0.845, 0.6622], ["Al", 0.7992, 0.477, 0.8693], ["O", 0.9085, 0.6307, 0.8503], ["O", 0.4763, 0.3777, 0.8091], ["Al", 0.6315, 0.3368, 0.8125], ["Al", 0.0706, 0.1779, 0.7827], ["Al", 0.9321, 0.3421, 0.8317], ["Al", 0.5445, 0.4517, 0.6889], ["Al", 0.4705, 0.3485, 0.8637], ["O", 0.3442, 0.1993, 0.7597], ["O", 0.4408, 0.9783, 0.7444], ["O", 0.8436, 0.9115, 0.9073], ["Al", 0.5969, 0.6787, 0.7421], ["O", 0.0232, 0.511, 0.8111], ["O", 0.7565, 0.7626, 0.7614], ["O", 0.6451, 0.6865, 0.8166], ["O", 0.0185, 0.5548, 0.6633], ["O", 0.0452, 0.9955, 0.6668], ["O", 0.2039, 0.8457, 0.6662], ["Al", 0.4743, 0.5322, 0.8151], ["Al", 0.4256, 0.1989, 0.9262], ["Al", 0.6855, 0.9976, 0.947], ["Al", 0.2917, 0.5105, 0.7691], ["Al", 0.8299, 0.227, 0.7796], ["O", 0.7506, 0.5098, 0.7973], ["O", 0.0131, 0.8002, 0.9241], ["O", 0.1024, 0.4147, 0.8529], ["Ti", 0.6724, 0.8726, 0.8224], ["O", 0.0712, 0.2049, 0.713], ["O", 0.0707, 0.6162, 0.8919], ["Al", 0.9506, 0.6862, 0.7295], ["Al", 0.0314, 0.4198, 0.8884], ["O", 0.9736, 0.242, 0.802], ["Al", 0.7785, 0.3497, 0.7282], ["O", 0.4823, 0.3583, 0.9053], ["O", 0.2873, 0.5059, 0.9072], ["O", 0.6036, 0.2658, 0.734], ["O", 0.8674, 0.3421, 0.6964], ["Al", 0.9845, 0.2793, 0.9385], ["Al", 0.666, 0.8349, 0.8914], ["Al", 0.7783, 0.9524, 0.7524], ["O", 0.6432, 0.968, 0.9097], ["O", 0.8204, 0.5258, 0.7165], ["O", 0.7775, 0.6658, 0.9558], ["O", 0.4669, 0.5612, 0.7651], ["Ti", 0.6259, 0.5085, 0.9327], ["O", 0.6248, 0.3825, 0.9588], ["O", 0.1974, 0.0687, 0.7138], ["O", 0.9439, 0.8218, 0.7125], ["Al", 0.0832, 0.7149, 0.8592], ["O", 0.1965, 0.8938, 0.7684], ["Al", 0.0137, 0.0151, 0.7114], ["O", 0.5975, 0.9948, 0.6847], ["O", 0.1492, 0.348, 0.9592], ["O", 0.3456, 0.7745, 0.7109], ["Al", 0.1947, 0.6721, 0.6871], ["O", 0.1728, 0.4857, 0.7044], ["Al", 0.3104, 0.4818, 0.6803], ["O", 0.4953, 0.755, 0.8705], ["O", 0.9762, 0.2197, 0.902], ["Al", 0.2592, 0.2451, 0.7311], ["Al", 0.5129, 0.9143, 0.7175], ["Al", 0.8708, 0.8406, 0.9397], ["O", 0.8334, 0.1595, 0.9594], ["O", 0.8286, 0.956, 0.7108], ["O", 0.98, 0.5964, 0.9667], ["O", 0.7749, 0.9726, 0.7933], ["O", 0.15, 0.8972, 0.8527], ["O", 0.1068, 0.6972, 0.7198], ["Al", 0.3012, 0.0333, 0.8692], ["Al", 0.7548, 0.0016, 0.6812], ["O", 0.2352, 0.7117, 0.8434], ["Al", 0.8468, 0.5021, 0.6786], ["O", 0.7842, 0.5217, 0.9078], ["O", 0.8816, 0.3924, 0.7606], ["O", 0.3569, 0.8401, 0.911], ["O", 0.2247, 0.8617, 0.9613], ["Al", 0.9128, 0.5279, 0.7857], ["O", 0.4676, 0.5031, 0.6604], ["O", 0.5465, 0.1501, 0.9191], ["O", 0.4453, 0.4903, 0.8558], ["O", 0.0453, 0.076, 0.8598], ["O", 0.32, 0.6553, 0.9621], ["O", 0.0227, 0.9774, 0.959], ["O", 0.3098, 0.635, 0.6626], ["O", 0.6375, 0.6244, 0.7073], ["O", 0.7256, 0.8718, 0.9606], ["Al", 0.1858, 0.5499, 0.8266], ["O", 0.5101, 0.8649, 0.8171], ["O", 0.9443, 0.8482, 0.809], ["O", 0.7885, 0.1215, 0.7491], ["O", 0.6595, 0.3955, 0.6675], ["O", 0.4376, 0.9906, 0.8647], ["O", 0.2446, 0.6412, 0.7665], ["O", 0.1977, 0.3241, 0.7621], ["Al", 0.5029, 0.9979, 0.9014], ["Ti", 0.2608, 0.7926, 0.7475], ["Al", 0.353, 0.2017, 0.801], ["Al", 0.4715, 0.1443, 0.7559], ["Al", 0.1665, 0.964, 0.9394], ["Al", 0.3485, 0.8177, 0.9477], ["O", 0.1586, 0.0978, 0.8038], ["O", 0.7591, 0.9517, 0.8596], ["Al", 0.0612, 0.9749, 0.8344], ["Al", 0.7882, 0.6911, 0.7944], ["O", 0.5961, 0.8382, 0.7379], ["O", 0.8822, 0.1541, 0.6631], ["Ti", 0.0258, 0.3155, 0.6916], ["O", 0.1638, 0.3444, 0.6609], ["O", 0.4997, 0.1719, 0.7958], ["O", 0.9886, 0.4313, 0.9271], ["O", 0.3151, 0.1407, 0.9583], ["Al", 0.4131, 0.8323, 0.8493], ["Al", 0.0495, 0.9052, 0.7757], ["O", 0.8687, 0.363, 0.8677], ["Al", 0.2113, 0.0082, 0.6783], ["O", 0.8354, 0.6595, 0.6645], ["O", 0.3522, 0.1834, 0.8484], ["Ti", 0.9658, 0.6083, 0.9261]]}, "definitions": "The barrier for holes is the channel's valence edge less the insulator's, and that for electrons is the insulator's conduction edge less the channel's. By our own rule, the glass's valence edge passes over one filled level for every 20 anions, which in oxides usually puts it 0.2 to 0.7 eV under the highest, and with nitrogen can put it further. Its conduction edge passes over up to as many empty levels that are spread over fewer than ten atoms.", "run_times": ["r²SCAN and HSE06 on the channel's crystal (4 atoms): 11 s on 16 vCPUs (Intel Xeon).", "melt, quench and vibrations of the glass with PET-MAD, 6 runs (125 atoms): 1,057 to 2,979 s each on 4 vCPUs (AMD EPYC, Intel Xeon).", "r²SCAN relaxation of the glass in the DFT code, 6 runs (125 atoms): 115 to 722 s each on 16 vCPUs (AMD EPYC, Intel Xeon).", "levels of the glass in the DFT code, once with HSE06 and twice with dielectric-dependent PBE0, 6 runs (125 atoms): 191 to 329 s each on 16 vCPUs (AMD EPYC).", "melt and quench of the insulator on the channel with PET-MAD, 10 runs (302 atoms): 1,320 to 2,757 s each on 16 vCPUs (AMD EPYC).", "r²SCAN relaxation of the stack in the DFT code, 10 runs (392 atoms): 227 to 658 s each on 16 vCPUs (AMD EPYC, Intel Xeon)."]}